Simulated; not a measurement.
{"formula": "ZnMn5Cl12", "space_group": "C2/m", "property": "relaxed structure and formation energy", "method": {"name": "r²SCAN+U+rVV10 (U = 1.7 eV on Mn)", "program": "dft", "known_error": "On oxides and halides with a U in our tests, it missed measured formation enthalpies by 0.03 eV per atom and volumes by 2% on average. Its competing phases and elements may have used any of our builds. Put on one zero, their energies agreed within 0.13 meV per atom in nine of ten, but about one magnetic run in fifty ended in another state."}, "notes": ["A learned potential took the relaxation's first steps, and DFT finished it. No distortion of lower symmetry was looked for, except any that an order of spins or orbitals brings, so the crystal may be unstable against one.", "The hull is built from a list of measured and predicted phases of these elements, in the same method. Most of those were relaxed by a learned potential and then loosely by DFT, which in a few left the potential's cell as it was.", "The energies of the metals with a U, and of O₂, F₂ and Cl₂, each have a shift that is fitted to measured formation enthalpies.", "A label such as Mn1 counts that element's sites, in the structure's order.", "The formation energy is relative to hcp Zn, Mn's fitted energy and Cl₂'s fitted energy.", "Our list of phases has no other structure of this formula, so none was compared.", "In our tests on five chlorides and bromides, the gap in r²SCAN with a U was up to 1.5 eV too narrow.", "r²SCAN+U+rVV10 can choose the wrong magnetic order, or give one to a crystal that really has none."], "caution": "Some of these results are doubtful; see the notes after them.", "values": {"formation_energy_eV_per_atom": -1.583, "energy_above_hull_meV_per_atom": 5, "band_gap_eV": 3.78, "density_g_per_cm3": 3.14, "volume_Å3_per_atom": 22.53, "magnetic_order": "ferrimagnetic", "kind_of_order_is_decided_in_this_method": false, "net_moment_μB_per_formula_unit": 5.0, "dimensions_of_bonding": 2, "is_polar": false, "nearest_neighbours_Å": {"Zn–Cl": 2.47, "Mn–Cl": 2.54}, "neighbours": {"Zn": "6 Cl at 2.47 Å [ZnCl₆ octahedron]", "Mn1, Mn2 and Mn3": "6 Cl at 2.54 to 2.55 Å [MnCl₆ octahedron, angles 85 to 94°]", "Cl1 and Cl4": "3 Mn at 2.54 Å", "Cl2 and Cl3": "1 Zn at 2.47 Å and 2 Mn at 2.55 Å"}, "shortest_distances_of_other_pairs_Å": {"Mn–Mn": 3.66, "Zn–Mn": 3.66}, "lowest_mixture_of_other_formulas": [{"formula": "MnCl2", "space_group": "R-3m", "share_of_atoms": 0.833, "formation_energy_eV_per_atom": -1.635, "structure_is_from": "the Materials Project"}, {"formula": "ZnCl2", "space_group": "P4_2/nmc", "share_of_atoms": 0.167, "formation_energy_eV_per_atom": -1.349, "structure_is_from": "the Materials Project"}], "energy_above_that_mixture_meV_per_atom": 5}, "structure": {"cell": {"a": 6.347, "b": 10.994, "c": 11.812, "beta": 79.68}, "sites": [["Zn", "2a", 0, 0, 0], ["Mn", "2d", 0, 0.5, 0.5], ["Mn", "4g", 0, 0.3333, 0], ["Mn", "4h", 0, 0.1667, 0.5], ["Cl", "4i", 0.2072, 0, 0.3793], ["Cl", "4i", 0.3635, 0, 0.8821], ["Cl", "8j", 0.1228, 0.1621, 0.1179], ["Cl", "8j", 0.2068, 0.3332, 0.3792]], "relaxed_in": "r²SCAN+U+rVV10 (U = 1.7 eV on Mn)", "before_relaxation": {"source": "a guess, made by putting other elements into another crystal's structure, and relaxing or resizing it with learned potentials", "space_group": "C2/m", "cell": {"a": 6.39, "b": 11.08, "c": 12.804, "beta": 90.02}, "sites": [["Zn", "2a", 0, 0, 0], ["Mn", "2d", 0, 0.5, 0.5], ["Mn", "4g", 0, 0.3333, 0], ["Mn", "4h", 0, 0.1666, 0.5], ["Cl", "4i", 0.1665, 0, 0.3919], ["Cl", "4i", 0.3247, 0, 0.8942], ["Cl", "8j", 0.1626, 0.1626, 0.106], ["Cl", "8j", 0.1665, 0.3333, 0.3917]]}}, "notes_on_the_results": {"notes": ["The lowest orders that were compared lie within 1 meV per magnetic atom of each other, so in this method the crystal would order only below about 10 K, if at all, unless other pairs of spins couple more strongly.", "Through its 6 Cl, Zn shares edges with 6 Mn. Through their 6 Cl, Mn1 and Mn3 each share edges with 6 Mn. Through its 6 Cl, Mn2 shares edges with 3 Zn and 3 Mn.", "The strongest bonds, judged by their lengths, form layers, and the shortest contact between those is Cl–Cl at 3.69 Å.", "The magnetic order is undecided, since the lowest states are too close to rank with confidence.", "The gap depends on the order: in r²SCAN+U+rVV10 and on the same k-points, another state, with opposed spins and no net moment, has a gap that is 0.40 eV wider.", "Occupations of the d shells' natural orbitals, out of 1 for each spin, with U = 1.7 eV on Mn: Mn1, majority 1.00 × 5 and minority 0.10 × 2, 0.02 × 3; Mn2, majority 1.00 × 5 and minority 0.10 × 2, 0.02 × 3; Mn3, majority 1.00 × 5 and minority 0.10 × 2, 0.02 × 3.", "Whether the band gap is direct is left open, since the calculated cell is nearly 3 copies of a smaller one, whose bands it folds together."]}, "run_times": {"relaxation_and_ground_state": ["The learned potential PET-OMat, first guess at the structure, which DFT may not use (18 atoms): 7 s on 4 vCPUs (AMD EPYC).", "r²SCAN+U+rVV10 single point, 40 runs (spin-polarised): from 5 s (18 atoms, 32 k-points, light settings) to 40 s (36 atoms, 16 k-points, light settings) on 16 vCPUs (Intel Xeon), summing to 12 min.", "r²SCAN+U+rVV10 relaxation, 7 runs (spin-polarised): from 14 s (18 atoms, 32 k-points, 2 steps) to 71 s (36 atoms, 48 k-points, 4 steps) on 16 vCPUs (Intel Xeon), summing to 4.3 min.", "r²SCAN+U+rVV10 single point with band energies, 3 runs (18 atoms, 96 k-points, spin-polarised): from 25 s (bands at 30 k-points) to 45 s (bands at 73 k-points) on 16 vCPUs (Intel Xeon), summing to 1.9 min.", "Together these used 4.7 vCPU-hours."]}}